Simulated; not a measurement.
{"formula": "MgZn4Te5", "space_group": "P3m1", "property": "spin–orbit splittings at the band edges", "method": {"name": "r²SCAN with spin–orbit coupling", "program": "dft", "known_error": "In our tests on 11 semiconductors with no atom heavier than tellurium, r²SCAN's split-off energies were typically 5% under the measured ones (in Carrier and Wei, arXiv:cond-mat/0403409), while its gaps are usually too narrow, and its spin splittings have had only one test against measurement (Sakano et al., arXiv:1205.3005)."}, "notes": ["The bands, and so the gap, were made self-consistent with spin–orbit coupling, with no atom moved.", "The remaining notes are on the crystal's structure and ground state.", "The gap in r²SCAN+rVV10 is typically 20 to 30% too narrow, by our tests.", "With spin–orbit coupling a gap in r²SCAN+rVV10 is usually too narrow, so it needn't be nearer the real one than the gap without."], "caution": "The crystal's structure or ground state is in some doubt; see the notes after the results.", "structure": {"cell": {"a": 4.33, "c": 35.871}, "sites": [["Mg", "1a", 0, 0, 0], ["Mg", "1a", 0, 0, 0.206], ["Zn", "1a", 0, 0, 0.4065], ["Zn", "1a", 0, 0, 0.6025], ["Zn", "1a", 0, 0, 0.7985], ["Zn", "1b", "1/3", "2/3", 0.1025], ["Zn", "1b", "1/3", "2/3", 0.3086], ["Zn", "1b", "1/3", "2/3", 0.5045], ["Zn", "1b", "1/3", "2/3", 0.7005], ["Zn", "1b", "1/3", "2/3", 0.8964], ["Te", "1a", 0, 0, 0.0778], ["Te", "1a", 0, 0, 0.2838], ["Te", "1a", 0, 0, 0.4801], ["Te", "1a", 0, 0, 0.6761], ["Te", "1a", 0, 0, 0.8721], ["Te", "1b", "1/3", "2/3", 0.1759], ["Te", "1b", "1/3", "2/3", 0.3821], ["Te", "1b", "1/3", "2/3", 0.5781], ["Te", "1b", "1/3", "2/3", 0.7741], ["Te", "1b", "1/3", "2/3", 0.9699]], "relaxed_in": "r²SCAN+rVV10", "starting_structure": "a calculated one from the Alexandria database"}, "values": {"r²SCAN_gap_without_the_coupling_eV": 1.86, "r²SCAN_gap_with_the_coupling_eV": 1.59, "valence_top_at": "Γ", "conduction_bottom_at": "Γ", "valence_spin_splitting_meV": 0, "valence_spin_splitting_coefficient_α_eV_Å": "under 0.05", "conduction_spin_splitting_meV": 0, "conduction_spin_splitting_coefficient_α_eV_Å": 0.17}, "ground_state": {"method": "r²SCAN+rVV10", "program": "dft", "energy_above_hull_meV_per_atom": 17, "magnetic_order": "none"}, "notes_on_the_results": {"notes": ["Without the coupling, neither edge is a threefold level that lies clear of the other bands, so no split-off energy is given.", "Spins at the valence edge: the band's two branches lie within 1 meV of each other. Near Γ they have no splitting that is linear in k, or one with a coefficient under 0.05 eV Å.", "Spins at the conduction edge: the band's two branches lie within 1 meV of each other. Near Γ they part by 2αk, with a linear coefficient α of 0.17 eV Å across [0 0 1] and next to nothing along it. The spins circle round the point at right angles to k, in Rashba's pattern. Their component along any one axis makes up at most 50% of their squared length, with each direction of k weighted by its splitting squared. Rashba's pattern makes up 100% of the spins' squared length, with the same weights.", "The remaining notes are on the crystal's structure and ground state.", "The ground state's band edges weren't searched for again with spin–orbit coupling, so its gap with that may be too wide."]}, "run_times": {"this_property": ["r²SCAN single point (20 atoms, 27 k-points): 21 s on 4 vCPUs (AMD EPYC).", "r²SCAN single point (20 atoms, 144 k-points): 19 s on 16 vCPUs (AMD EPYC).", "r²SCAN single point with band energies (20 atoms, 27 k-points, bands at 26 k-points): 19 s on 16 vCPUs (AMD EPYC).", "r²SCAN single point with band energies (20 atoms, 27 k-points, bands at 6 k-points): 29 s on 4 vCPUs (AMD EPYC).", "r²SCAN+SOC single point with band energies (20 atoms, 27 k-points, with a search for the band edges over many further k-points): 1.9 min on 16 vCPUs (AMD EPYC).", "Together these used 44 vCPU-minutes."]}}